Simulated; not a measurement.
{"formula": "Tm2Cu2O5", "space_group": "Pna2_1", "property": "refractive index and optical absorption", "method": {"name": "r²SCAN by independent particles, moved to HSE06's gap, without excitons, local fields, phonons or spin–orbit coupling", "program": "our DFT code", "known_error": "We have no test on magnets or with 4f electrons held in the core, and in our tests on 54 other crystals with direct gaps over 1.2 eV, it missed the refractive index measured below the gap by 3% on average."}, "notes": ["The onsets share the error of HSE06's gap. In our tests on nine magnetic oxides of copper, HSE06's gap was always wider than the measured one, by 1.4 eV on average.", "Coordinates of k are in the reciprocal axes of the conventional cell.", "The remaining notes are on the crystal's structure and ground state.", "Tm is calculated as trivalent, with its 4f electrons held in the core, so their moment and levels are left out. Its PAW file is pslibrary's, regenerated with an added f projector that was set by agreement with VASP.", "Tm's empty 4f level may really lie below the conduction band, and narrow the gap.", "r²SCAN can choose the wrong magnetic order, or give one to a crystal that really has none."], "caution": "Some of these results are doubtful; see the notes after them.", "structure": {"cell": {"a": 10.696, "b": 3.421, "c": 12.318}, "sites": [["Tm", "4a", 0.0426, 0.2193, 0], ["Tm", "4a", 0.2077, 0.2189, 0.3289], ["Cu", "4a", 0.0111, 0.3431, 0.7172], ["Cu", "4a", 0.2383, 0.1523, 0.6123], ["O", "4a", 0.0714, 0.2798, 0.5661], ["O", "4a", 0.0765, 0.725, 0.3568], ["O", "4a", 0.1248, 0.3272, 0.1645], ["O", "4a", 0.1738, 0.7205, 0.9727], ["O", "4a", 0.1779, 0.2149, 0.7638]], "relaxed_in": "r²SCAN", "starting_structure": "a measured one from the Crystallography Open Database"}, "values": {"refractive_index_at_long_wavelengths": 1.97, "electronic_permittivity": 3.89, "refractive_index_at_589_nm": 2.02, "refractive_index_at_589_nm_by_polarisation": {"along a": 2.06, "along b": 1.96, "along c": 2.04}, "birefringence_at_long_wavelengths": 0.086, "birefringence_at_589_nm": 0.104, "abbe_number": 25, "onset_of_direct_absorption_at_1_per_μm_eV": 3.66, "onset_above_band_gap_eV": 0.04, "onset_of_direct_absorption_at_10_per_μm_eV": 4.34, "direct_absorption_at_589_nm_per_μm": 0, "efficiency_of_an_ideal_solar_cell_0.5_μm_thick_by_direct_absorption_percent": 0.6}, "ground_state": {"method": "r²SCAN", "program": "our DFT code", "energy_above_hull_meV_per_atom": 29, "magnetic_order_without_4f_moments": "antiferromagnetic"}, "notes_on_the_results": {"notes": ["Every transition is moved up by 2.17 eV, which makes the least direct gap 3.65 eV, as in HSE06. The band gap in HSE06 is 3.62 eV, and without phonons nothing is absorbed between the two.", "The transition across r²SCAN's least direct gap, at a point near k = (0.33, 0, 0.5), is weak: its Kane energy 2|p|²/m is 0.02 eV, as a mean over polarisations (0.00 along a, 0.00 along b and 0.05 along c). That is summed over the 2 transitions within about 0.03 eV of the lowest. No transition at that point up to 3.0 eV higher has a mean Kane energy of 1 eV.", "Some polarisation reaches 1 per μm at 3.65 eV, and at 3.93 eV all of them do, a spread of 0.28 eV. By axis, it is first reached at 3.93 eV along a, 3.85 eV along b and 3.65 eV along c.", "Up to 11 eV, the mean ε₂, smoothed by 0.1 eV, has peaks of 3.0 at 4.8 eV, 1.9 at 6.0 eV and 3.6 at 9.6 eV.", "The shift exceeds the gap that it corrects, so the strength of the absorption near the edge is uncertain. Where that absorption is strong, the index is uncertain too, even at long wavelengths. In a magnet one shift for all transitions is crude, and those within an ion's own shell, which colour many such crystals, are missing. The 4f electrons of Tm are held in the core, so every transition from or to them is missing, and the real crystal can absorb light below these onsets.", "The remaining notes are on the crystal's structure and ground state.", "Without a U, the gap in r²SCAN of a compound with moments on an open d shell can be several times too narrow."]}, "run_times": {"this_property": ["Our DFT code, HSE06 single point with band energies (36 atoms, 24 k-points, bands at 9 k-points, spin-polarised): 21 min on 32 vCPUs (AMD EPYC).", "Our DFT code, r²SCAN single point with independent-particle optics (36 atoms, 108 k-points, 320 bands, k·p interpolation between the k-points, spin-polarised): 5.0 min on 16 vCPUs (AMD EPYC).", "Our DFT code, r²SCAN single point with independent-particle optics (36 atoms, 108 k-points, 1 k-point for the optics, 85 empty bands, spin-polarised): 4.8 min on 16 vCPUs (AMD EPYC).", "Together these used 14 vCPU-hours."]}}